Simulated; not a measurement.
{"material": "amorphous Hf₆₈Zr₂₃Al₉ oxide", "nominal_atomic_percent": {"Al": 3.05, "Hf": 23.01, "O": 66.16, "Zr": 7.78}, "how_its_cells_were_made": "The learned potential PET-MAD-S 1.6 cooled 6 melts of about 100 atoms (starting temperature 4200 to 4500 K) at 92 to 99 K/ps, with its pressure corrected to DFT's, to 45% of their starting temperature, and then to 300 K in a few ps. VASP, in r²SCAN+rVV10 without spin, then relaxed each glass's atoms and volume at 0 K. Springs kept the hot anions from pairing. So fast a quench leaves more disorder than a real glass has, and the composition may really crystallise or unmix.", "cell": "Number 6 of 6. One cell's values scatter about the glass's.", "atoms_in_the_cell": {"Al": 2, "Hf": 23, "O": 65, "Zr": 8}, "structure": {"method": "A learned potential's quench, last relaxed in r²SCAN+rVV10 by our DFT code.", "cubic_cell_side_angstrom": 10.71, "positions_angstrom": {"Al": [[7.68, 5.05, 1.77], [9.09, 5.4, 5.06]], "Hf": [[4.3, 1.8, 5.68], [4.62, 10.11, 0.74], [6.06, 9.93, 6.88], [10.66, 1.82, 0.6], [9.13, 8.73, 6.55], [1.15, 2.61, 8.35], [3.45, 4.7, 7.36], [3.56, 0.54, 8.69], [6.72, 4.34, 6.7], [8.74, 2.81, 3.32], [0.23, 5.13, 2.7], [1.08, 9.53, 9.5], [5.95, 7.19, 5.23], [6.82, 10.2, 3.67], [10.24, 6.84, 0.13], [5.64, 5.03, 9.71], [8.86, 1.64, 6.17], [1.19, 3.13, 5.3], [5.53, 2.43, 1.31], [8.74, 4.04, 9.54], [7.02, 1.48, 9.11], [1.57, 8.0, 2.39], [10.24, 10.68, 3.6]], "O": [[7.33, 8.99, 5.37], [10.69, 2.18, 6.78], [8.0, 2.88, 7.8], [1.75, 7.55, 9.03], [2.82, 1.86, 7.14], [7.75, 0.4, 7.35], [5.94, 8.61, 0.75], [3.58, 5.72, 9.24], [3.52, 8.62, 1.87], [9.76, 10.39, 5.62], [7.52, 8.48, 7.73], [10.38, 7.0, 2.21], [3.01, 10.01, 10.35], [6.37, 5.91, 0.98], [5.13, 9.51, 8.75], [5.23, 3.83, 8.11], [7.41, 5.31, 8.6], [5.79, 3.04, 5.54], [7.91, 1.16, 4.36], [8.72, 5.17, 3.24], [10.3, 10.52, 10.68], [9.2, 1.15, 2.03], [5.13, 5.71, 6.47], [8.68, 8.18, 0.05], [8.45, 3.62, 5.38], [4.56, 3.8, 0.27], [3.6, 5.77, 1.6], [2.67, 9.65, 7.89], [2.52, 1.56, 4.57], [10.65, 3.29, 9.75], [0.87, 9.24, 3.67], [10.47, 8.71, 8.04], [8.71, 1.82, 10.21], [2.78, 3.46, 9.03], [8.65, 9.56, 2.85], [7.32, 10.33, 9.89], [7.52, 6.01, 5.63], [4.31, 3.2, 2.8], [5.14, 6.04, 3.75], [10.37, 1.94, 4.35], [9.91, 6.9, 6.03], [10.7, 4.7, 4.74], [4.84, 8.34, 6.44], [5.85, 8.4, 3.46], [5.46, 7.05, 9.23], [1.75, 3.71, 3.27], [1.28, 4.43, 7.14], [3.21, 3.91, 5.43], [10.14, 3.38, 1.95], [10.17, 5.83, 8.99], [1.44, 0.89, 9.27], [5.2, 1.02, 7.48], [8.87, 5.24, 0.49], [1.92, 6.31, 3.46], [0.93, 0.71, 2.17], [5.37, 0.14, 5.05], [4.15, 0.87, 1.98], [2.66, 6.59, 6.89], [5.13, 1.16, 10.22], [6.57, 0.36, 1.8], [1.0, 5.45, 0.75], [0.88, 8.37, 0.49], [7.12, 3.4, 2.21], [1.91, 2.71, 0.77], [6.86, 3.35, 10.27]], "Zr": [[2.51, 1.85, 2.56], [2.66, 4.53, 0.06], [6.96, 8.28, 9.63], [5.05, 7.18, 1.96], [3.72, 7.82, 8.23], [0.68, 6.58, 7.56], [3.49, 4.89, 3.57], [8.5, 10.27, 0.83]]}}, "density": {"method": "The volume that VASP's r²SCAN+rVV10 gave after the learned potential's quench.", "known_error": "It was 4% from the measured density (root mean square) in 45 oxide glasses and dense films.", "g_per_cm3": 8.02}, "thermal_conductivity": {"method": "Calculated by the harmonic theory of Allen and Feldman, in r²SCAN+rVV10 without spin, by our plane-wave PAW DFT code. That relaxed the cell's atoms again at its volume, to 0.003 eV/Å, and found its force constants by perturbation theory, at 500 eV and Γ. They were interpolated to 4×4×4 wavevectors, with the long-ranged forces of the Born charges. A mode's diffusivity sums its couplings to the others by the heat flux, and we gave that sum's delta function a Gaussian's standard deviation of 1.2 meV, which is four spacings of the lower half of the modes. The modes have Bose–Einstein statistics, and the structure is frozen at every temperature. Anharmonicity, the long free paths of sound waves, any electrons' heat and a film's interfaces are left out.", "known_error": "It usually reads low, and it failed its check on films. For about 55 bulk oxide glasses at room temperature, it gave a median 0.8 of the measured value, and 0.65 to 1.1 for eight in ten. About a quarter of those were measured as diffusivities, which we multiplied by our own heat capacities. For 19 oxide and nitride films the median was 0.8 too, but that range was 0.5 to 1.6, and it predicted the changes between one laboratory's films no better than assuming none. In–Zn and In–Ga–Zn oxides read 0.45 to 0.75, and no oxide of Hf or Zr could be checked. Other temperatures are nearly unchecked, and the cold values can be much lower still, as Si₃N₄'s was at 100 K.", "at_300_k_w_per_m_k": 0.846, "along_x_y_and_z_at_300_k_w_per_m_k": [0.87, 0.867, 0.801], "by_temperature_w_per_m_k": {"100 K": 0.382, "150 K": 0.552, "200 K": 0.682, "250 K": 0.778, "300 K": 0.846, "400 K": 0.931, "500 K": 0.979, "600 K": 1.01}}, "dielectric_response": {"method": "Perturbation theory in r²SCAN+rVV10 by our DFT code, on a shifted 2×2×2 mesh, with the ions' part from the harmonic modes at Γ. One soft mode can dominate that part in a cell.", "known_error": "These weren't themselves checked against measurements. In 356 oxide cells both constants were a median 2% above those of a method in VASP, whose static constant erred by about 25% against measured oxides. That one was 1.6 to 1.8 times too high for five of nine films with much La or Zr, and only 0.4 to 0.6 of the four highest measured constants, those of Nb₂O₅, SrTa₂O₆, LaLuO₃ and a bismuth borate.", "electronic_dielectric_constant": 4.29, "static_dielectric_constant": 19.1, "mean_born_charges_e": {"Al": 3.1, "Hf": 4.95, "O": -2.47, "Zr": 5.07}}, "run_times": ["r²SCAN+rVV10 relaxation, perturbation theory with a field and Allen–Feldman sums in our DFT code (98 atoms): 765 s on 16 vCPUs (AMD EPYC)."]}